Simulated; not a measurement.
{"property": "binding energies and charge levels of a defect pair", "host": "germanium", "formula": "Ge", "space_group": "Fd-3m", "defect": "B on a site of Ge next to an interstitial O", "symbol": "B_Ge–O_i", "method": "The defects' values and the gaps are calculated by DFT, and not measured. The main ones are the hybrid HSE06's, with r²SCAN's beside them where those were obtained. The program is the DFT code, a plane-wave PAW code, at 420 eV, with one mean-value k-point in each supercell. In every functional the cell is held at r²SCAN's lattice, and the host's sites and the distances between them are r²SCAN's. At each charge r²SCAN relaxed many starts in the small cell (sites, bonds made or broken, spins and random moves), and the best of those in the main cell. HSE06 then relaxed the best few at the charges that might be stable, with further starts where a carrier might settle on one atom. In the main cell the lowest states' energies add r²SCAN's change from that k-point to a 2×2×2 mesh. Charged cells have Kumagai and Oba's correction (Phys. Rev. B 89, 195205), by our own code, with the static permittivity. Band edges are the perfect crystal's in the same functional, a hybrid's from a coarse mesh plus r²SCAN's change to a fine one, and they aren't shifted to the measured gap. As a check of the size, r²SCAN's lowest structures were relaxed again in the large cell. There is no spin–orbit coupling, dispersion term or vibrational energy. Each run's spin is collinear and fixed. Open shells with no net spin were tried only on dangling bonds in a covalent crystal, or where some moments had turned over by themselves. Holes on separate anions were mostly tried only with parallel spins, so their net spin is undecided.", "known_error": "Against 60 measured levels of pairs, most of them in Si and none a deep one in an oxide, this method's HSE06 missed by 0.09 eV on average and by at most 0.42, so close levels or spins may be in the wrong order, and 14 of the 60 came out metastable or at or beyond a band's edge. Against 18 measured binding energies HSE06 missed by 0.21 eV on average and by at most 0.74, nearly always binding too strongly. Other functionals' values weren't checked against measurements. Levels in wide-gap oxides and nitrides are probably less sure, since they move with the share of exact exchange. The large cell moved about 95% of r²SCAN's levels and bindings by 0.09 eV or less, though it tends to move a layered host's further. Searching 61 defects again, with three times the random moves, found a lower state in HSE06 for 5 of them, by 0.2 to 0.5 eV, and at 7 of 183 stable charges.", "definitions": "The two parts are nearest neighbours of their kinds of site, and an interstitial lies beside its partner or on an atom beside it. A binding energy is the separate parts' energy less the pair's, so it's positive where they attract. At a fixed charge the parts share it in the cheapest way that their counted states allow, which may leave a hole (h⁺) or an electron (e⁻) to the crystal. At a given Fermi level each has its own stable charge, and electrons come and go at that level. A neutral defect is the lowest of its neutral state and its charged ones with their carriers given to the crystal, at the band's edge or self-trapped. Each charge has the lowest sites, shape and spin that were found for it, so a level may join states on unlike sites. Levels are thermodynamic. Stable charges, structures and unlabelled values are HSE06's. A level at or just beyond an edge is of a localised state, and may lie inside the real gap, above all where HSE06's is too narrow. Another functional's values are for the same charges, from its own valence band, and may lie outside its own gap. They're left out where no such state was obtained in it, or its lowest isn't counted. A state isn't counted if a carrier has over 30% of its weight spread on the far half of the atoms, so shallow, hydrogen-like levels are missing, and such a donor or acceptor shows as charged across the gap. Nor is one in which the host breaks down at an extreme charge, by joining its anions with more holes than the parts bring or by further atoms leaving their sites, though most that have a milder charge's shape do count, as do most pairs with v_O at +2. Such states weren't searched in full. A state's energy is its cell's less the perfect cell's, with its electrons exchanged at the valence band's top and no reservoir for its atoms. Its nearest atoms are in Å from its middle. An atom's moment is the spin in its share of the cell, which can be a neighbour's dangling bond's. A small v is a vacancy.", "notes_with_values_in_HSE06_unless_they_name_another_method": [], "band_gap_eV": {"HSE06": 0.75, "r2SCAN": 0.35}, "binding_energies": {"at_fixed_charge": [{"reaction": "B_Ge(-1) + O_i(0) → B_Ge–O_i(-1)", "binding_eV": {"HSE06": 0.99, "r2SCAN": 0.98, "r2SCAN_in_the_large_cell": 0.96}}], "by_fermi_level_in_HSE06": [{"fermi_level": "the valence band's top", "reaction": "B_Ge(-1) + O_i(0) → B_Ge–O_i(-1)", "binding_eV": {"HSE06": 0.99}}, {"fermi_level": "mid-gap", "reaction": "B_Ge(-1) + O_i(0) → B_Ge–O_i(-1)", "binding_eV": {"HSE06": 0.99}}, {"fermi_level": "the conduction band's bottom", "reaction": "B_Ge(-1) + O_i(0) → B_Ge–O_i(-1)", "binding_eV": {"HSE06": 0.99}}], "between_neutral_defects_in_HSE06": {"binding_eV": {"HSE06": 0.99}, "with_their_carriers_in_the_crystal": ["B_Ge–O_i(-1)", "B_Ge(-1)"]}}, "stable_charges_in_HSE06": [-1], "charge_transition_levels": [], "parts_alone": {"B_Ge": {"stable_charges_in_HSE06": [-1], "charge_transition_levels": []}, "O_i": {"stable_charges_in_HSE06": [0], "charge_transition_levels": []}}, "states": [{"method": "HSE06, with r²SCAN's change to the finer mesh in its energy", "charge": -1, "stable_for_fermi_levels_eV": [0.0, 0.75], "net_spin_μB": 0, "structure": "One O lies between the sites, with 1 B at 1.37 Å and 1 Ge at 1.77 Å. One B lies on a 4-fold site of Ge, with 1 O at 1.37 Å and 3 Ge at 2.15 to 2.18 Å. Those two atoms are 1.37 Å apart.", "energy_eV": {"HSE06": 3574.134}, "of_which_Kumagai_Oba_correction_eV": 0.091, "nearest_atoms": ["O 0.52 0.33 0.30", "B -0.52 -0.33 -0.30", "Ge 1.17 1.46 1.49", "Ge 0.68 -1.60 -1.55", "Ge -1.79 1.00 -1.45", "Ge -1.78 -1.49 1.04", "Ge 2.46 2.77 -0.11", "Ge 2.45 -0.15 2.80"]}], "search": {"charges_tried": [-3, -2, -1, 0, 1], "r2SCAN_relaxations_in_the_small_cell": 298, "r2SCAN_relaxations_in_the_main_cell": 11, "HSE06_relaxations": 1}, "host_crystal": {"lattice": "relaxed in r²SCAN", "primitive_cell_Å": ["0.0000 2.8377 -2.8377", "-2.8373 -2.8377 0.0000", "0.0000 2.8377 2.8377"], "atoms_Å": ["Ge -2.1280 0.7094 -2.1283", "Ge -0.7093 2.1283 2.1283"], "static_permittivity_in_r2SCAN_xx_yy_zz": [17.6, 17.6, 17.6], "supercells": {"small": {"atoms": 64, "nearest_image_Å": 11.3}, "main": {"atoms": 216, "nearest_image_Å": 17.0, "matrix": [[3, 6, 3], [3, 0, 3], [3, 0, -3]], "k_point": [0.23, -0.23, -0.25]}, "large": {"atoms": 440, "nearest_image_Å": 23.7}}}, "run_times": ["search of many r²SCAN relaxations, four at a time, in the small cell, 10 runs (64 to 65 atoms): 558 to 2,438 s each on 16 vCPUs (AMD EPYC).", "r²SCAN relaxation, in the main cell: 79 s on 32 vCPUs (AMD EPYC).", "r²SCAN relaxation, in the main cell, 11 runs: 7 to 18 s each on one H100.", "HSE06 band edges, in the primitive cell (2 atoms): 10 s on 32 vCPUs (AMD EPYC).", "r²SCAN band edges, in the primitive cell, 2 runs (2 atoms): 6 to 20 s each on 32 vCPUs (AMD EPYC).", "HSE06 relaxation, in the main cell, 2 runs: 16 to 19 s each on one H100.", "r²SCAN single point, in the main cell on 2×2×2 k-points: 239 s on 32 vCPUs (AMD EPYC).", "r²SCAN single point, in the main cell on 2×2×2 k-points, 4 runs: 11 s each on one H100.", "r²SCAN single point, in the main cell: 5 s on one H100.", "r²SCAN relaxation, in the large cell, 2 runs: 14 to 19 s each on one H100."]}